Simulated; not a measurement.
{"formula": "C8H12FN7O3", "space_group": "P-1", "property": "orbital make-up of the electronic states", "method": {"name": "r²SCAN+rVV10, with Löwdin's projections of the states", "program": "our DFT code", "known_error": "In our tests on 61 crystals, our DFT code and VASP agreed within 0.05 eV on a centre and 1 point on a share nine times in ten, but another choice of orbitals often changes a share by 10 to 60% of itself, and typically moves a centre by 0.1 eV, or by 0.3 for an early metal's d and 0.7 for a metal's p."}, "notes": ["Our DFT code projects the states on free atoms' orbitals, made orthogonal by Löwdin's method, and our own script averages over energy, so counts and shares are approximate.", "A shell's centre is the mean energy of the middle 80% of its filled states, over all its element's atoms, and its marks are the means around their 10% and 90% points. Its count includes its share of the bonds, so a formally empty shell has one too.", "Energies are from the valence-band top, and states are counted down to −12 eV. A shell may have gaps between its marks, so its centre is a mean and needn't be a level. Weight in a distant band can pull a mark far out, and the centre too.", "The shares of the highest filled and the lowest empty state are means over any states that are degenerate with them. Those within 0.3 eV can differ, since a flatter band nearby can outweigh that state.", "The rest of the states lies in shells that aren't named, such as most elements' outer s, or in no orbital, as between the atoms.", "The remaining notes are on the crystal's structure and ground state.", "In a crystal of molecules, the gap in r²SCAN+rVV10 was typically 35 to 45% narrower than by G₀W₀ in our tests."], "caution": "Some of these results are doubtful; see the notes after them.", "structure": {"cell": {"a": 8.216, "b": 9.204, "c": 9.194, "alpha": 62.15, "beta": 63.11, "gamma": 66.77}, "sites": [["C", "2i", -0.008, 0.1415, 0.1446], ["C", "2i", 0.0283, 0.8686, 0.3368], ["C", "2i", 0.11, 0.1778, 0.1886], ["C", "2i", 0.1982, 0.0479, 0.3062], ["C", "2i", 0.2857, 0.4682, 0.6917], ["C", "2i", 0.445, 0.5089, 0.2295], ["C", "2i", 0.4626, 0.6336, 0.658], ["C", "2i", 0.4853, 0.6605, 0.1649], ["H", "2i", 0.0267, 0.6474, 0.0717], ["H", "2i", 0.0502, 0.6247, 0.5085], ["H", "2i", 0.0889, 0.3112, 0.6209], ["H", "2i", 0.138, 0.3017, 0.1312], ["H", "2i", 0.1519, 0.7856, 0.0147], ["H", "2i", 0.2137, 0.7953, 0.4682], ["H", "2i", 0.2331, 0.0222, 0.8332], ["H", "2i", 0.3512, 0.2134, 0.8365], ["H", "2i", 0.4019, 0.1991, 0.3816], ["H", "2i", 0.419, 0.775, 0.0799], ["H", "2i", 0.4307, 0.8818, 0.5118], ["H", "2i", 0.4512, 0.9771, 0.7921], ["O", "2i", 0.1547, 0.4521, 0.6696], ["O", "2i", 0.3167, 0.0564, 0.3529], ["O", "2i", 0.3306, 0.0102, 0.8759], ["N", "2i", 0.007, 0.284, 0.5853], ["N", "2i", 0.0517, 0.0107, 0.7798], ["N", "2i", 0.0907, 0.7408, 0.9754], ["N", "2i", 0.1521, 0.8937, 0.3778], ["N", "2i", 0.3324, 0.6173, 0.6206], ["N", "2i", 0.3819, 0.3287, 0.7935], ["N", "2i", 0.504, 0.7824, 0.5889], ["F", "2i", 0.3175, 0.4876, 0.1917]], "relaxed_in": "r²SCAN+rVV10", "starting_structure": "a measured one from the Crystallography Open Database"}, "values": {"filled_shells": {"C 2p": {"electrons_per_atom": 2.2, "centre_eV": -6.18, "lower_mark_eV": -10.2, "upper_mark_eV": -1.5}, "H 1s": {"electrons_per_atom": 0.5, "centre_eV": -7.57, "lower_mark_eV": -10.3, "upper_mark_eV": -5.0}, "O 2p": {"electrons_per_atom": 4.8, "centre_eV": -3.72, "lower_mark_eV": -7.9, "upper_mark_eV": -1.3}, "N 2p": {"electrons_per_atom": 3.9, "centre_eV": -5.39, "lower_mark_eV": -10.5, "upper_mark_eV": -1.1}, "F 2p": {"electrons_per_atom": 5.2, "centre_eV": -6.58, "lower_mark_eV": -9.7, "upper_mark_eV": -4.0}}, "shares_within_0.3_eV_of_the_valence_band_top_percent": {"C 2p": 51, "N 2p": 33, "O 2p": 14, "the rest": 2}, "shares_within_0.3_eV_of_the_conduction_band_bottom_percent": {"C 2p": 61, "N 2p": 32, "F 2p": 1, "the rest": 6}, "shares_of_the_highest_filled_state_percent": {"C 2p": 50, "N 2p": 35, "O 2p": 13, "the rest": 2}, "shares_of_the_lowest_empty_state_percent": {"C 2p": 61, "N 2p": 31, "F 2p": 1, "H 1s": 1, "the rest": 7}}, "ground_state": {"method": "r²SCAN+rVV10", "program": "our DFT code", "energy_above_hull_meV_per_atom": 121, "magnetic_order": "none"}, "notes_on_the_results": {"notes": ["What a shell has below the lowest energy that is counted, as in the 2s bands of N, O and F, is left out, so its count can be short. That limit may run through a band here, so the marks and centres of C 2p, H 1s and N 2p may depend on it.", "The remaining notes are on the crystal's structure and ground state.", "Its volume ends 7% smaller than in the measured structure from which it began. The calculation leaves out thermal and zero-point expansion."]}, "run_times": {"this_property": ["Our DFT code, r²SCAN+rVV10 single point with density of states (62 atoms, 4×4×4 k-mesh, 504-point k-mesh for the density of states): 2.7 min on 16 vCPUs (AMD EPYC)."]}}